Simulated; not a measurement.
{"formula": "CsCe2(PO4)3", "space_group": "R-3c", "property": "electric field gradients and quadrupole couplings", "method": {"name": "r²SCAN", "program": "dft", "known_error": "In our tests on 74 crystals, 83 quadrupole couplings of various elements lay typically 10% from the measured ones, and within 25% four times in five, though small ones can be far off."}, "notes": ["The gradients are for atoms at rest. Vzz is the tensor's principal value of largest size. A coupling is the size of eQVzz/h, for the isotope's tabulated quadrupole moment Q (Stone, IAEA, INDC(NDS)-0833, 2021). A site's number counts its element's sites in the structure's order.", "Spin–orbit coupling is left out, which can move the gradients at and beside Ce. In our tests it moved some heavy elements' by next to nothing, and Bi's in Bi₂Se₃ by over half.", "The remaining notes are on the crystal's structure and ground state.", "The gap in r²SCAN is typically 20 to 30% too narrow, by our tests."], "structure": {"cell": {"a": 9.026, "c": 26.223}, "sites": [["Cs", "6b", 0, 0, 0], ["Ce", "12c", 0, 0, 0.1538], ["P", "18e", 0.2881, 0, 0.25], ["O", "36f", 0.0223, 0.2054, 0.8995], ["O", "36f", 0.059, 0.2219, 0.2047]], "relaxed_in": "r²SCAN", "starting_structure": "a guess, made by putting other elements into another crystal's structure, and relaxing or resizing it with learned potentials"}, "values": {"sites": {"Cs": {"Vzz_1e21_V_per_m2": -9.74, "asymmetry": 0.0, "isotope": "133Cs", "quadrupole_coupling_size_MHz": 0.808, "highest_NQR_line_MHz": 0.173}, "Ce": {"Vzz_1e21_V_per_m2": -7.97, "asymmetry": 0.0}, "P": {"Vzz_1e21_V_per_m2": -0.27, "asymmetry": 0.1}, "O1": {"Vzz_1e21_V_per_m2": 8.6, "asymmetry": 0.03, "Vzz_axis": "towards a neighbouring P", "isotope": "17O", "quadrupole_coupling_size_MHz": 5.33, "highest_NQR_line_MHz": 1.6}, "O2": {"Vzz_1e21_V_per_m2": 8.26, "asymmetry": 0.1, "Vzz_axis": "towards a neighbouring P", "isotope": "17O", "quadrupole_coupling_size_MHz": 5.11, "highest_NQR_line_MHz": 1.53}}}, "ground_state": {"method": "r²SCAN", "program": "dft", "energy_above_hull_meV_per_atom": 0, "magnetic_order": "none"}, "notes_on_the_results": {"notes": ["By Löwdin's projections, O1's p orbital along the axis of Vzz holds 1.52 electrons, and the two across it 1.75 each on average; O2's p orbital along the axis of Vzz holds 1.53 electrons, and the two across it 1.74 each on average. These counts move charge from anions to cations, so they compare only between sites with like neighbours, and to about 0.03 electron. In our tests such counts followed large changes of a gradient, but not always those of about 10%."]}, "run_times": {"this_property": ["r²SCAN single point with electric field gradients (36 atoms, 4×4×4 k-mesh): 15 s on 16 vCPUs (Intel Xeon).", "r²SCAN single point (36 atoms, 4×4×4 k-mesh): 16 s on 16 vCPUs (Intel Xeon).", "Together these used 8.3 vCPU-minutes."]}}